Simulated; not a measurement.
{"formula": "Rb2WBr5Cl", "space_group": "Fmm2", "property": "relaxed structure and formation energy", "method": {"name": "r²SCAN+U+rVV10 (U = 3 eV on W)", "program": "dft", "known_error": "On oxides and halides with a U in our tests, it missed measured formation enthalpies by 0.03 eV per atom and volumes by 2% on average. Its competing phases and elements may have used any of our builds. Put on one zero, their energies agreed within 0.13 meV per atom in nine of ten, but about one magnetic run in fifty ended in another state."}, "notes": ["A learned potential took the relaxation's first steps, and DFT finished it. No distortion of lower symmetry was looked for, except any that an order of spins or orbitals brings, so the crystal may be unstable against one.", "The values with spin–orbit coupling rest on a further run, with no atom moved and the spins started along c. All the others leave it out.", "The hull is built from a list of measured and predicted phases of these elements, in the same method. Most of those were relaxed by a learned potential and then loosely by DFT, which in a few left the potential's cell as it was.", "The energies of the metals with a U, and of O₂, F₂ and Cl₂, each have a shift that is fitted to measured formation enthalpies.", "A label such as Br1 counts that element's sites, in the structure's order.", "The formation energy is relative to bcc Rb, W's fitted energy, solid Br₂ and Cl₂'s fitted energy.", "Our list of phases has no other structure of this formula, so none was compared.", "Its gap is called direct or indirect in the zone of the magnetic cell, which is twice as large as the crystal's primitive cell and folds its bands.", "The formation energy isn't corrected for spin–orbit coupling.", "The magnetic orders were compared without spin–orbit coupling, which is strong on W, and can change which is lowest.", "r²SCAN+U+rVV10 can choose the wrong magnetic order, or give one to a crystal that really has none.", "With a U, an order of the d orbitals can distort a crystal far more than it really does."], "caution": "Some of these results are doubtful; see the notes after them.", "structure": {"cell": {"a": 10.269, "b": 10.808, "c": 10.133}, "sites": [["Rb", "8b", 0.25, 0.25, 0], ["W", "4a", 0, 0, 0.2483], ["Br", "4a", 0, 0, 0.4984], ["Br", "8c", 0, 0.2396, 0.2492], ["Br", "8d", 0.2472, 0, 0.2514], ["Cl", "4a", 0, 0, 0.014]], "relaxed_in": "r²SCAN+U+rVV10 (U = 3 eV on W)", "before_relaxation": {"source": "a calculated one from the Alexandria database", "space_group": "I4mm", "cell": {"a": 7.618, "c": 10.596}, "sites": [["Rb", "4b", 0, 0.5, 0], ["W", "2a", 0, 0, 0.2493], ["Br", "2a", 0, 0, 0.4901], ["Br", "8c", 0.2378, 0.2378, 0.25], ["Cl", "2a", 0, 0, 0.0242]]}}, "values": {"formation_energy_eV_per_atom": -1.358, "energy_above_hull_meV_per_atom": 1, "band_gap_eV": 1.46, "gap_is_direct": true, "least_direct_gap_eV": 1.46, "density_g_per_cm3": 4.66, "volume_Å3_per_atom": 31.24, "magnetic_order": "antiferromagnetic", "kind_of_order_is_decided_in_this_method": true, "net_moment_μB_per_formula_unit": 0.0, "band_gap_with_spin_orbit_eV": 1.47, "dimensions_of_bonding": 3, "is_polar": true, "nearest_neighbours_Å": {"W–Cl": 2.37, "W–Br": 2.53, "Rb–Br": 3.6}, "neighbours": {"Rb": "10 Br at 3.60 to 3.73 Å and 2 Cl at 3.73 Å [RbBr₁₀Cl₂ cuboctahedron]", "W": "1 Cl at 2.37 Å and 5 Br (1 at 2.53, 2 at 2.54 and 2 at 2.59 Å) [WClBr₅ octahedron]", "Br1": "1 W at 2.53 Å and 4 Rb at 3.73 Å", "Br2": "1 W at 2.59 Å and 4 Rb (2 at 3.60 and 2 at 3.61 Å)", "Br3": "1 W at 2.54 Å and 4 Rb (2 at 3.69 and 2 at 3.71 Å)", "Cl": "1 W at 2.37 Å and 4 Rb at 3.73 Å"}, "lowest_mixture_of_other_formulas": [{"formula": "Rb2WBr6", "space_group": "Fm-3m", "share_of_atoms": 0.833, "formation_energy_eV_per_atom": -1.292, "structure_is_from": "the Materials Project"}, {"formula": "Rb2WCl6", "space_group": "Fm-3m", "share_of_atoms": 0.167, "formation_energy_eV_per_atom": -1.689, "structure_is_from": "the Materials Project"}], "energy_above_that_mixture_meV_per_atom": 1}, "notes_on_the_results": {"notes": ["The crystal's relaxation began in space group I4mm with 9 atoms in the primitive cell, and didn't keep that symmetry.", "Occupations of the d shells' natural orbitals, out of 1 for each spin, with U = 3 eV on W: W, majority 0.99 × 2, 0.46, 0.41, 0.25 and minority 0.39, 0.37, 0.18, 0.14 × 2.", "The electrons with a U may settle in several states, and this is the lowest that a search found in this cell. The orbitals with a U have less symmetry than the starting structure, and the atoms were free to follow.", "The gap in r²SCAN+U+rVV10 may be too narrow, but a U on Mo or W can also open a gap in a crystal that is really a metal."]}, "run_times": {"relaxation_and_ground_state": ["The learned potential PET-MAD, first guess at the structure, which DFT may not use (9 atoms): 13 s on 4 vCPUs (AMD EPYC).", "r²SCAN+U+rVV10 single point, 12 runs: from 8 s (9 atoms, 45 k-points, spin-polarised) to 41 s (18 atoms, 8 k-points, spin-polarised, light settings) on 4 vCPUs, summing to 5.6 min.", "r²SCAN+U+rVV10 single point, 4 runs (18 atoms, 16 k-points, spin-polarised, light settings): 15 to 46 s each on 16 vCPUs (Intel Xeon), summing to 1.7 min.", "r²SCAN+U+rVV10 search for the lowest filling of the orbitals, 4 runs (spin-polarised, light settings): from 1.9 min to 4.7 min (both of those: 9 atoms, 2×2×2 k-mesh) on 4 vCPUs, summing to 14 min.", "r²SCAN+U+rVV10 relaxation, 7 runs (spin-polarised): from 9 s (9 atoms, 45 k-points, 3 steps) to 3.3 min (18 atoms, 72 k-points, 8 steps) on 16 vCPUs (Intel Xeon), summing to 6.2 min.", "r²SCAN+U+rVV10 single point with band energies, 3 runs (18 atoms, spin-polarised): from 16 s (16 k-points, bands at 10 k-points) to 83 s (72 k-points, bands at 52 k-points) on 16 vCPUs (Intel Xeon), summing to 2.4 min.", "r²SCAN+U+rVV10+SOC single point with band energies (18 atoms, 16 k-points, bands at 10 k-points): 54 s on 16 vCPUs (Intel Xeon).", "Together these used 4.3 vCPU-hours."]}}